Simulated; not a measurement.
{"material": "I4₁/amd ZrSiO₄(110) on P4₂/mnm RuO₂(100)", "what": "A dielectric film's permittivity, and the inverse capacitance of its ideal interface, calculated in r²SCAN+rVV10", "check_against_measurements": "The interface capacitance from this method failed its check against measurements, so it is only an ideal, abrupt interface's and shouldn't be taken for a real device's. On six measured capacitors it did worse than guessing, being about 60 m²/F too low for two of amorphous Al₂O₃, for which sapphire stood in, and from 7 too low to 9 too high for the others. The permittivities were far better than guessing, but also missed the bars that were set beforehand: the static one through a few crystals with soft modes, and the electronic one narrowly.", "cell": {"method": "Both lattices are from r²SCAN+rVV10 in VASP, and the electrode is strained to fit the film. This is the pair's smallest fit, whose faces needn't be those that would grow. The learned potential PET-MAD, with D3's dispersion, relaxed 32 placings and chose the endings and how the two lie. r²SCAN+rVV10 in our DFT code then relaxed the stack to 0.01 eV/Å, within any symmetry that it nearly had, and with the electrode's last 3 Å held where that potential left it. The DFT runs have no spin. It wasn't searched for unstable modes, and nothing tests whether the two would react.", "film": {"bulk_lattice_lengths_A": [6.605, 6.605, 5.99], "atoms": 60, "thickness_between_outer_atoms_A": 23.1, "plane_at_the_interface_before_relaxing": "2 O"}, "electrode": {"bulk_lattice_lengths_A": [4.469, 4.469, 3.11], "atoms": 36, "thickness_between_outer_atoms_A": 13.1, "plane_at_the_interface_before_relaxing": "2 O", "strain_in_the_plane": "+4.5% and −3.7%"}, "shortest_distance_across": "2.03 Å, from the electrode's Ru to the film's O"}, "definitions": "The permittivity is along the film's normal. For a film of thickness t, 1/C per area is t/(ε ε₀) plus this one interface's inverse capacitance, and a capacitor's other interface adds its own. t counts from where the film would begin if all its atoms had the density of its middle, and each Å by which that plane is moved into the film adds 11.29/ε m²/F. A negative value only means that the film acts thinner than t. The added oxide thickness is the same quantity in Å of SiO₂. The electrode's imperfect screening is included. A small part of that, the Fermi level's rise within its bands, was worked out from its levels outside the program. Here t counts from 0.20 Å above the electrode's highest atom. Our DFT code's own output counts t from the input's dielectric_boundary, midway between the two sides, and lacks that small part, so it prints another value.", "with_relaxed_ions": {"method": "r²SCAN+rVV10, on 5×5 k-points with 0.15 eV of Gaussian smearing. A charged sheet over the film draws in 3×10¹² electrons per cm², and the values come from a straight line through the potential's change in the film. The ions relax in its field, at 0 K, with the film free along its normal and in shear but clamped in its plane. Constant forces cancel those that the first relaxation left.", "program": "Our DFT code (PAW, 500 eV)", "known_error": "The permittivity was a median of 4% from measurements at room temperature, on 39 crystals, but four of the five measured above 30 came out 18 to 110% too high. The inverse capacitance failed its check, and in trials on about 40 stacks a thicker film, a tighter relaxation or an electrode's finer k-mesh moved it by up to 0.8 m²/F, but for one that then fell into another structure.", "errors_from_the_lines_bend_and_any_leak_alone": {"permittivity": 0.02, "inverse_capacitance_m2_per_F": 0.01}, "static_permittivity": 12.5, "inverse_interface_capacitance_m2_per_F": 0.5, "added_oxide_thickness_A": 0.2}, "with_frozen_ions": {"method": "r²SCAN+rVV10, on 5×5 k-points with 0.15 eV of Gaussian smearing. A charged sheet over the film draws in 3×10¹² electrons per cm², and the values come from a straight line through the potential's change in the film. The ions are frozen.", "program": "Our DFT code (PAW, 500 eV)", "known_error": "The permittivity was 5% too high on average, against 36 measured crystals. This inverse capacitance wasn't compared with measurements. A k-mesh twice as fine moved it by up to 0.3 m²/F on ten electrodes. VASP repeated it within 0.5 on five of the six stacks that had a value in both codes.", "errors_from_the_lines_bend_and_any_leak_alone": {"permittivity": 0.002, "inverse_capacitance_m2_per_F": 0.02}, "electronic_permittivity": 3.83, "inverse_interface_capacitance_m2_per_F": 1.2, "added_oxide_thickness_A": 0.4}, "bulk_crystal": {"method": "The dielectric response of the film's bulk crystal in r²SCAN+rVV10, along the film's normal, at 0 K and in a fixed cell", "program": "our DFT code", "known_error": "Against measurements, the electronic value was 5% too high on average (41 crystals). The static one was a median of 5% off (43), but up to 60% too high where a mode is soft, and over three times too high in rutile.", "pressure_at_this_lattice_GPa": -0.2, "static_permittivity": 12.5, "electronic_permittivity": 3.83}, "structure": {"about": "As relaxed above. The first 60 atoms are the film's.", "cell_in_the_plane_A": [[5.548, 0.0], [-2.315, 5.042]], "symbols": "O O Zr Si O O O O Zr Si O O O O Zr Si O O O O Zr Si O O O O Zr Si O O O O Zr Si O O O O Zr Si O O O O Zr Si O O O O Zr Si O O O O Zr Si O O O Ru O O Ru O O Ru O O Ru O O Ru O O Ru O O Ru O O Ru O O Ru O O Ru O O Ru O O Ru O", "positions_A": "0.44 3.55 42.39; 3.12 1.36 42.39; 4.56 2.46 41.37; 0.62 4.98 41.60; -0.72 4.68 40.65; 4.29 0.24 40.65; 3.11 2.88 39.96; 0.46 2.03 39.96; 0.16 -0.06 39.13; 1.78 2.46 39.11; 1.64 3.82 38.25; 1.92 1.09 38.25; 4.70 1.09 37.66; -1.13 3.82 37.66; 0.62 4.98 36.79; -0.99 2.46 36.79; 3.25 2.02 35.93; 0.31 2.89 35.93; 1.47 0.37 35.31; 2.09 4.54 35.31; 1.78 2.46 34.45; -2.15 4.98 34.45; 0.02 1.30 33.59; 3.54 3.61 33.59; 0.77 3.61 32.98; 2.79 1.30 32.98; -0.99 2.46 32.12; 0.62 4.98 32.12; -0.68 4.54 31.25; 4.24 0.37 31.26; 3.09 2.89 30.64; 0.48 2.02 30.64; -2.15 4.98 29.78; 1.78 2.46 29.78; 1.63 3.83 28.93; 1.93 1.09 28.92; 4.70 1.09 28.31; -1.14 3.83 28.31; 2.94 -0.06 27.45; -0.99 2.46 27.45; 3.26 2.02 26.58; 0.32 2.89 26.60; 1.48 0.37 25.96; 2.11 4.53 25.99; 1.78 2.46 25.11; -2.15 4.98 25.11; 0.00 1.31 24.27; 3.53 3.63 24.22; 0.73 3.64 23.70; 2.79 1.31 23.63; 4.55 2.44 22.77; 0.64 4.98 22.80; -0.64 4.53 21.89; 4.28 0.34 21.95; 3.10 2.79 21.20; 0.61 2.04 21.48; 0.25 -0.05 20.48; 1.71 2.54 20.35; 1.87 3.97 19.56; 0.94 1.54 19.24; 0.80 1.33 6.00; -1.91 4.85 7.03; 2.05 0.53 7.91; 4.78 0.56 8.28; -0.70 2.29 9.23; -0.63 4.03 10.15; 0.52 1.51 10.52; -1.86 4.82 11.45; 2.01 0.55 12.36; 4.78 0.56 12.72; -0.70 2.30 13.64; -0.64 4.04 14.58; 0.53 1.50 14.92; -1.88 4.83 15.87; 1.99 0.57 16.75; 4.76 0.54 17.17; -0.67 2.35 18.03; -0.78 4.06 19.07; 2.42 3.85 6.00; 2.02 2.33 7.03; 3.66 3.05 7.91; 0.85 3.08 8.28; 0.92 4.81 9.24; 3.30 1.51 10.15; 2.14 4.03 10.52; 2.07 2.29 11.44; 3.62 3.08 12.36; 0.85 3.07 12.72; 0.91 4.81 13.64; 3.31 1.50 14.56; 2.15 4.03 14.90; 2.10 2.29 15.82; 3.63 3.07 16.78; 0.87 3.09 17.06; 0.81 4.80 18.04; 3.53 1.39 18.97"}, "run_times": ["structure search with the learned potential PET-MAD and D3 (96 atoms): 184 s on 16 vCPUs (AMD EPYC).", "r²SCAN+rVV10 relaxation of the stack in our DFT code (96 atoms): 266 s on 16 vCPUs (AMD EPYC).", "r²SCAN+rVV10 gating of the stack with frozen ions in our DFT code (96 atoms): 370 s on 16 vCPUs (AMD EPYC).", "r²SCAN+rVV10 gating of the stack with relaxed ions in our DFT code (96 atoms): 670 s on 32 vCPUs (AMD EPYC).", "r²SCAN+rVV10 dielectric response of the bulk crystal in our DFT code (12 atoms): 70 s on 16 vCPUs (Intel Xeon)."]}